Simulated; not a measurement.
{"formula": "Tl3BiSe4", "space_group": "R-3m", "property": "electric field gradients and quadrupole couplings", "method": {"name": "r²SCAN+rVV10", "program": "dft", "known_error": "These runs use's own PAW data, which differ from the ground state's."}, "notes": ["Spin–orbit coupling is left out, which can move the gradients at and beside Tl and Bi. In our tests it moved some heavy elements' by next to nothing, and Bi's in Bi₂Se₃ by over half.", "At Tl1, Tl2, Se1 and Se2, a coarser mesh of k-points may change the gradient by up to a quarter, or by 0.04 × 10²¹ V/m² where it is small.", "We haven't compared a gradient at Tl1 and Tl2 with measurement, so the known error doesn't cover it.", "The remaining notes are on the crystal's structure and ground state.", "The ground state's two gaps alone don't show whether spin–orbit coupling has inverted the bands."], "caution": "The crystal's structure or ground state is in some doubt; see the notes after the results.", "values": {"sites": {"Tl1": {"Vzz_1e21_V_per_m2": 3.51, "asymmetry": 0.0}, "Tl2": {"Vzz_1e21_V_per_m2": -6.48, "asymmetry": 0.0}, "Bi": {"Vzz_1e21_V_per_m2": 1.28, "asymmetry": 0.0, "Vzz_axis": "along c", "isotope": "209Bi", "quadrupole_coupling_size_MHz": 13.0, "highest_NQR_line_MHz": 2.17}, "Se1": {"Vzz_1e21_V_per_m2": 0.97, "asymmetry": 0.0}, "Se2": {"Vzz_1e21_V_per_m2": -3.41, "asymmetry": 0.0}}}, "structure": {"cell": {"a": 4.203, "c": 44.601}, "sites": [["Tl", "3a", 0, 0, 0], ["Tl", "6c", 0, 0, 0.2518], ["Bi", "3b", 0, 0, 0.5], ["Se", "6c", 0, 0, 0.1292], ["Se", "6c", 0, 0, 0.3685]], "relaxed_in": "r²SCAN+rVV10", "starting_structure": "a calculated one from the Alexandria database"}, "ground_state": {"method": "r²SCAN+rVV10", "program": "dft", "energy_above_hull_meV_per_atom": 19, "magnetic_order": "none"}, "notes_on_the_results": {"notes": ["The gradients are for atoms at rest. Vzz is the tensor's principal value of largest size. A coupling is the size of eQVzz/h, for the isotope's tabulated quadrupole moment Q (Stone, IAEA, INDC(NDS)-0833, 2021, and for Bi arXiv:2503.19488). A site's number counts its element's sites in the structure's order.", "By Löwdin's projections in the DFT code, Bi's p orbital along the axis of Vzz holds 0.76 electrons, and the two across it 0.78 each on average. These counts move charge from anions to cations, so they compare only between sites with like neighbours, and to about 0.03 electron. In our tests an imbalance of under 0.2 electron followed the gradient poorly.", "The remaining notes are on the crystal's structure and ground state.", "The ground state's bands, in r²SCAN+rVV10, touch or overlap only slightly, and that functional can close a real gap."]}, "run_times": {"this_property": ["r²SCAN+rVV10 single point with electric field gradients (8 atoms, 2,000 k-points): 1.8 min on 4 vCPUs (Intel Xeon).", "r²SCAN+rVV10 single point with electric field gradients on a coarser k-mesh as a check (8 atoms, 1,024 k-points): 32 s on 4 vCPUs (Intel Xeon).", "r²SCAN+rVV10 single point (8 atoms, 196 k-points): 34 s on 4 vCPUs (Intel Xeon).", "Together these used 12 vCPU-minutes."]}}